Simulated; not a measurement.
{"subject": "Diffusion of one Si adatom on bare RuO₂(110)", "series": ["Adatoms on bare RuO₂(110), in which the adatom changes", "Si adatoms on bare faces of compounds and semiconductors, in which the substrate changes"], "substrate": "The cell has Ru₃₆O₇₂ and one adatom, in 11.25 × 11.25 Å at 112°, and is 24.3 Å high. The slab was cut from the bulk crystal, with 3 trilayers. The lowest is held at the bulk's places. Its lattice constants are r²SCAN+rVV10's. This slab's lowest state is magnetic in r²SCAN+rVV10, and more weakly so in RPBE, which wasn't checked against a measurement. In rev-vdW-DF2 the slab's moments of over 0.3 μB are all parallel. The clean slab was relaxed in each semilocal method, also from one random shake, which found nothing lower by over 0.02 eV.", "method": {"rev-vdW-DF2": "Plane-wave PAW in the DFT code, with a cutoff of 510 eV (the middle of a smooth one), 3 × 3 k-points centred on Γ, Gaussian smearing of 0.15 eV extrapolated to zero, and a dipole correction. Spin is collinear, with a free moment. Each site and saddle is converged to 0.03 eV/Å on DFT's own forces, and each saddle's DFT curvature along its path is negative or nearly zero, unless a doubt says otherwise. Forces had an SCF tolerance of 1e-6 eV an atom, which is looser than the default. Each energy had the default, and the program's search for lower electronic states. In a magnetic slab that search keeps the order of the slab's moments.", "r²SCAN+rVV10": "Converged in the same way in the same cell, with a cutoff of 570 eV. Its points began at rev-vdW-DF2's, and it had no search of its own for other sites or paths.", "RPBE": "Converged in the same way in the same cell, with a cutoff of 510 eV. Its points began at rev-vdW-DF2's, and it had no search of its own for other sites or paths.", "search": "The learned potential PET-MAD-S v1.6.0 and then PET-OMAD-S v1.0.0, corrected to this case's 96 rev-vdW-DF2 points, proposed the structures. From 11 unlike places it found 3 sites and traced 5 paths between sites. Exchange with the surface's atoms isn't covered. Every energy here is DFT's, but which sites a saddle joins, and the stability of each point in other directions, rest on that corrected potential.", "left_out": "The energies have no zero-point or thermal part, and no spin–orbit coupling. The cell is neutral, and the surface has no defects but those named."}, "known_errors": ["Against 87 measured barriers on flat faces, mostly of metals, r²SCAN+rVV10's median error is 26% (0.08 eV), more often too high than too low, which misses our mark of 20%. Between cases that share an adatom or a substrate and differ by over 0.1 eV, it has the right order in 169 of 186 pairs, with a mean error of 47% of the mean difference. The measurements have errors too, and those of different laboratories sometimes differ severalfold. Only 9 of them aren't on metals (Ge(001), Si(001), TiO2(110), graphene), and there the median error is 31% (0.09 eV), or 26% in PBEsol.", "Against 26 measured adsorption energies of metal atoms, nearly all on metals, r²SCAN+rVV10's median error is 26% (0.53 eV; always guessing the measured median gives 15%), and it binds too strongly in 21. That misses our mark of 10%.", "A harder search from other starts, begun on another potential, was made for 19 random cases of this sort (4 slower ones, on the less symmetric faces above all, had not ended, and may do worse). It changed 1 of 18 barriers by over 0.03 eV (+0.12 eV), and 3 more had a value in only one of the searches. Rearranged structures are only met by chance, and it met one over 0.1 eV below the usual search's lowest in 4 of those cases. In one its lowest site was 0.1 eV (3%) lower.", "Thicker or wider slabs of this sort weren't tried with an adatom."], "meanings": "An adsorption energy is from the clean slab and the free atom, and is negative where the atom binds. A barrier for hopping is the highest saddle on the lowest route that was found from the adatom's lowest site to a copy of it, less that site's energy. A structure counts as rearranged, and not as a site, if an atom of the slab has left its place, or if the adatom lies over 2 Å below where it would touch the slab from above (by covalent radii).", "energies_eV": {"barrier for hopping, in the easiest direction": {"rev-vdW-DF2": 0.508, "r²SCAN+rVV10": 0.536, "RPBE": 0.771}, "barrier for hopping, in any other direction": {"rev-vdW-DF2": 1.346, "r²SCAN+rVV10": 1.492, "RPBE": 1.626}, "adsorption energy": {"rev-vdW-DF2": -5.598, "r²SCAN+rVV10": -5.72, "RPBE": -5.088}}, "agreement_between_methods": ["The barrier for hopping spans 0.263 eV among these 3 methods, or 43% of their mean size.", "The adsorption energy spans 0.632 eV among these 3 methods, or 12% of their mean size.", "They agree on the sign of each energy that more than one of them gives."], "rates_per_second": {"about": "At 25, 100, 250 and 400 °C, for crossing one copy of that saddle from the site that its barrier counts from, by transition-state theory with no tunnelling or recrossing. Every method takes rev-vdW-DF2's prefactors, which treat the adatom alone, on a held slab, as a quantum harmonic oscillator. The prefactors haven't been checked against measurements, and an error of 0.1 eV in a barrier changes a rate 49-fold at 25 °C and 5.6-fold at 400 °C.", "hopping, in the easiest direction": {"prefactor": "3.3e12, 3.3e12, 3.2e12, 3.2e12 (from vibrations of 2.2, 11.7 and 13.4 THz at the site, and 6.7 and 15.7 THz across the saddle)", "rev-vdW-DF2": "8.5e3, 4.5e5, 4.1e7, 5.1e8", "r²SCAN+rVV10": "2.9e3, 1.9e5, 2.2e7, 3.1e8", "RPBE": "3.1e-1, 1.3e2, 1.2e5, 5.4e6", "fastest_over_slowest": "2.8e4, 3.6e3, 3.4e2, 93"}, "hopping, in any other direction": {"prefactor": "4.2e12, 4.0e12, 3.9e12, 3.8e12 (from vibrations of 2.2, 11.7 and 13.4 THz at the site, and 7.6 and 12.0 THz across the saddle)", "rev-vdW-DF2": "7.5e-11, 2.7e-6, 4.2e-1, 3.2e2", "r²SCAN+rVV10": "2.5e-13, 2.9e-8, 1.6e-2, 2.6e1", "RPBE": "1.4e-15, 4.4e-10, 8.4e-4, 2.6e0", "fastest_over_slowest": "5.4e4, 6.0e3, 5.0e2, 1.2e2"}}, "routes_in_rev-vdW-DF2": {"barrier for hopping, in the easiest direction": "The route runs along the [001] rows. On the corrected potential the route has 3 moves, of 2.2, 1.2 and 2.2 Å, and advances by (2.6, -1.8) Å.", "barrier for hopping, in any other direction": "The route runs across the [001] rows. On the corrected potential the route has 3 moves, of 2.2, 2.7 and 2.2 Å, and advances by (-3.5, -5.2) Å."}, "sites_and_saddles_in_rev-vdW-DF2": {"lowest site": {"nearest_neighbours_A": "2 O at 1.71, 1 Ru at 2.67", "height_over_the_clean_slab's_outermost_atom_A": 1.41, "most_displaced_atom_of_the_slab": "O, by 0.41 Å", "adatom's_Bader_charge_e": 1.6, "adatom's_Hirshfeld_moment_muB_along_the_top_layer's": 0.01, "change_in_the_work_function_eV": -0.2, "atoms_around_the_adatom_A": "Si 0.00 0.00 0.00; O 1.09 -0.74 -1.09; O -1.11 0.75 -1.06; Ru -0.03 0.01 -2.67; O 1.08 1.61 -2.64; O -1.10 -1.60 -2.64; Ru -2.55 1.73 -2.50; Ru 2.55 -1.73 -2.51; O 1.28 -0.87 -3.84; O -1.31 0.88 -3.86"}, "saddle of the hop in the easiest direction": {"energy_over_the_lowest_site_eV": 0.508, "nearest_neighbours_A": "1 O at 1.63, 1 Ru at 2.37", "height_over_the_clean_slab's_outermost_atom_A": 0.68, "most_displaced_atom_of_the_slab": "O, by 0.34 Å", "adatom's_Bader_charge_e": 1.42, "adatom's_Hirshfeld_moment_muB_along_the_top_layer's": 0.0, "change_in_the_work_function_eV": -0.35, "adatom's_rough_share_of_the_motion_along_the_path": 0.83, "atoms_around_the_adatom_A": "Si 0.00 0.00 0.00; O 0.88 1.30 -0.43; Ru -0.80 -1.18 -1.90; O -1.42 0.77 -1.85; O 1.24 -1.04 -1.85; Ru -0.32 2.38 -1.85; Ru 2.33 0.59 -1.85; O -2.76 -1.26 -1.83; O -0.15 -3.03 -1.83; O 1.00 1.47 -3.09; O -1.59 3.23 -0.71; O 3.59 -0.29 -0.71; Ru -3.37 0.60 -2.01; Ru 1.81 -2.91 -2.01; O -0.74 -1.10 -3.86"}, "saddle of the hop in another direction": {"energy_over_the_lowest_site_eV": 1.346, "nearest_neighbours_A": "1 O at 1.78, 1 O at 2.20, 2 Ru at 2.39", "height_over_the_clean_slab's_outermost_atom_A": 0.38, "most_displaced_atom_of_the_slab": "Ru, by 0.12 Å", "adatom's_Bader_charge_e": 1.17, "adatom's_Hirshfeld_moment_muB_along_the_top_layer's": 0.01, "change_in_the_work_function_eV": -0.11, "adatom's_rough_share_of_the_motion_along_the_path": 0.78, "atoms_around_the_adatom_A": "Si 0.00 0.00 0.00; O 0.49 0.73 -1.55; O -0.88 -1.29 -1.55; Ru 1.16 -1.25 -1.67; Ru -1.59 0.62 -1.67; O 0.28 3.15 -0.38; O 2.82 1.42 -0.38; Ru 1.62 2.39 -1.51; O 3.08 -1.08 -1.53; O -2.15 2.46 -1.53; Ru -1.97 -2.91 -1.48; O -0.68 -3.76 -0.38; O -3.25 -2.02 -0.38; O 1.74 -3.08 -1.53; O -3.50 0.48 -1.53; O -1.47 0.57 -3.60; O 1.07 -1.15 -3.60"}, "other site 1": {"energy_over_the_lowest_site_eV": 0.189, "nearest_neighbours_A": "1 O at 1.68, 1 O at 1.81, 1 Ru at 2.40, 1 Ru at 2.77", "height_over_the_clean_slab's_outermost_atom_A": 0.58, "most_displaced_atom_of_the_slab": "O, by 0.36 Å", "adatom's_Bader_charge_e": 1.57, "adatom's_Hirshfeld_moment_muB_along_the_top_layer's": 0.0, "change_in_the_work_function_eV": -0.18, "atoms_around_the_adatom_A": "Si 0.00 0.00 0.00; O 0.42 1.59 -0.34; O 0.74 -0.66 -1.51; Ru -1.35 -0.83 -1.80; Ru 1.89 1.00 -1.77; O -1.93 1.08 -1.80; O 3.12 0.09 -0.62; O -0.65 -2.69 -1.72; Ru -0.80 2.66 -1.72; Ru 1.31 -2.60 -1.88; O 0.51 1.79 -3.00; O -3.28 -0.93 -1.76; O -1.21 -0.76 -3.75; O -2.08 3.54 -0.63"}, "other site 2": {"energy_over_the_lowest_site_eV": 1.321, "nearest_neighbours_A": "2 O at 1.89, 2 Ru at 2.37", "height_over_the_clean_slab's_outermost_atom_A": 0.35, "most_displaced_atom_of_the_slab": "Ru, by 0.15 Å", "adatom's_Bader_charge_e": 1.25, "adatom's_Hirshfeld_moment_muB_along_the_top_layer's": 0.01, "change_in_the_work_function_eV": -0.07, "atoms_around_the_adatom_A": "Si 0.00 0.00 0.00; O -0.67 -0.99 -1.46; O 0.67 0.99 -1.46; Ru 1.40 -0.95 -1.66; Ru -1.40 0.95 -1.66; Ru 1.79 2.64 -1.45; Ru -1.79 -2.64 -1.45; O 0.47 3.46 -0.34; O 3.04 1.72 -0.34; O -3.04 -1.72 -0.34; O -0.48 -3.46 -0.34; O 1.96 -2.78 -1.50; O -3.31 0.79 -1.50; O 3.31 -0.79 -1.50; O -1.96 2.78 -1.50; O 1.27 -0.86 -3.57; O -1.27 0.86 -3.57"}}, "clean_surface": {"work_function_eV": {"rev-vdW-DF2": 5.67, "r²SCAN+rVV10": 5.67, "RPBE": 5.34}, "top_layer's_d_band_centre_from_the_Fermi_level_eV": {"rev-vdW-DF2": {"Ru": -1.2}}, "largest_Hirshfeld_moment_of_an_atom_muB": {"rev-vdW-DF2": 0.47, "r²SCAN+rVV10": 1.47, "RPBE": 0.63}}, "free_atom": {"moment_muB": {"rev-vdW-DF2": 2.0, "r²SCAN+rVV10": 2.0, "RPBE": 2.0}}, "run_times": ["r²SCAN+rVV10 relaxation of a clean slab (108 atoms): 1,003 s on 16 vCPUs (AMD EPYC).", "rev-vdW-DF2 relaxation of a clean slab, 2 runs (108 atoms): 111 to 1,212 s each on 16 vCPUs (AMD EPYC).", "search for sites and paths on the learned potential PET-MAD-S v1.6.0 (109 atoms): 2,982 s on 8 vCPUs (AMD EPYC).", "rev-vdW-DF2 single points that steer the search in the DFT code, 9 runs (109 atoms): 159 to 422 s each on 16 vCPUs (AMD EPYC, AMD EPYC 9755, Intel Xeon).", "search for sites and paths on the learned potential PET-OMAD-S v1.0.0, corrected to the DFT points so far, 12 runs (109 atoms): 581 to 3,725 s each on 8 vCPUs (AMD EPYC, Intel Xeon).", "rev-vdW-DF2 points that settle a minimum, and its search for lower states, in the DFT code, 3 runs (109 atoms): 1,115 to 2,172 s each on 16 vCPUs (AMD EPYC, Intel Xeon).", "rev-vdW-DF2 points that settle a saddle, and its search for lower states, in the DFT code, 10 runs (109 atoms): 493 to 5,641 s each on 16 vCPUs (AMD EPYC, Intel Xeon).", "rev-vdW-DF2 points that settle a saddle, and its search for lower states, in the DFT code, 3 runs (109 atoms): 75 to 142 s each on one H100.", "rev-vdW-DF2 points that settle a minimum, and its search for lower states, in the DFT code (109 atoms): 64 s on one H100.", "rev-vdW-DF2 single point of a clean slab, with the search for lower states, in the DFT code (108 atoms): 572 s on 16 vCPUs (AMD EPYC).", "rev-vdW-DF2 states of a free atom in the DFT code (1 atoms): 146 s on 8 vCPUs (AMD EPYC).", "rev-vdW-DF2 single points for the adatom's vibrations in the DFT code, 3 runs (109 atoms): 41 to 53 s each on one H100.", "r²SCAN+rVV10 single point of a clean slab, with the search for lower states, in the DFT code (108 atoms): 760 s on 16 vCPUs (AMD EPYC).", "r²SCAN+rVV10 states of a free atom in the DFT code (1 atoms): 167 s on 8 vCPUs (AMD EPYC).", "r²SCAN+rVV10 points that settle a minimum, and its search for lower states, in the DFT code, 2 runs (109 atoms): 75 to 90 s each on one H100.", "r²SCAN+rVV10 points that settle a saddle, and its search for lower states, in the DFT code, 3 runs (109 atoms): 94 to 249 s each on one H100.", "RPBE relaxation of a clean slab, 2 runs (108 atoms): 69 to 677 s each on 16 vCPUs (AMD EPYC, Intel Xeon).", "RPBE single point of a clean slab, with the search for lower states, in the DFT code (108 atoms): 372 s on 16 vCPUs (AMD EPYC).", "RPBE states of a free atom in the DFT code (1 atoms): 94 s on 8 vCPUs (AMD EPYC 9755).", "RPBE points that settle a minimum, and its search for lower states, in the DFT code, 2 runs (109 atoms): 49 to 59 s each on one H100.", "RPBE points that settle a saddle, and its search for lower states, in the DFT code, 3 runs (109 atoms): 55 to 70 s each on one H100."]}